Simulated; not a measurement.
{"material": "amorphous SiO₂/largely crystalline HfO₂ with an oxide layer of 75% In and 25% Ti", "family": "dipole layers between amorphous silica and largely crystalline hafnia", "design": {"dopant": "In", "codopant": "Ti", "share": 25}, "added_cations_1e14_per_cm2": {"In": 5.44, "Ti": 1.81}, "method": "Learned potentials made this structure. NEP89 quenched the two films, and PET-MAD relaxed them, and then, with every mass set to 25 u, melted the middle of the stack at 5000 K, held it at 3200 K for 4.5 ps, cooled it to 1400 K in 9 ps and then to 100 K, and relaxed it. r²SCAN at 500 eV (PAW, Γ point, dipole correction) then relaxed it for up to 12 steps, towards 0.12 eV/Å. Atoms tagged 0 stayed where the potentials put them, and those tagged 2 moved as one body. The undoped stacks' and crystalline oxides' values were calculated beforehand in the DFT code, with the same PAW files. A threshold shift is the vacuum step of a blank, which is the same stack with a layer of HfO₂, less this stack's.", "check_against_measurements": "This method missed its check: for six elements, differences between mean shifts were 0.32 V off, where 0.25 was allowed and predicting no change gives 0.44. That supports a large change's direction, and not its size. The other quantities are unchecked. No measured shift was compared for In. Measured with Ti alone, in other stacks: about +0.25 V for 1 nm of its oxide (Maeng et al., Applied Physics Letters 96, 082905, 2010).", "limits": "There is no silicon channel, gate metal or fixed charge, and the layer was put at the interface by hand. The potentials have no explicit long-range electrostatics. PET-MAD's energies favour large dipoles more than r²SCAN's do, so it probably exaggerates differences between layers. The slab's free faces can set its gap. The melt's height is fixed by an assumed volume for each oxide, which the added thickness mostly repeats.", "note": "This is one small glass. Its step scatters from glass to glass by 0.6 to 1.2 V, depending on the layer, so only the mean of many is a prediction. A state's shares are as the DFT code divides it among the atoms, and another division would give other shares.", "zero_of_the_shifts": "The blank only adds HfO₂ to HfO₂, which should shift nothing, yet its vacuum step lies 0.26 ± 0.05 V from that of the stack with no layer, for an unknown cause. So the zero of these shifts is unsure by about that much, and those from the blank were mostly more negative than the measured ones. This layer's mean shift is negative from the blank and positive from the stack with no layer, so the calculation doesn't show which way it moves a threshold.", "threshold_shift_of_all_cells_V": {"mean": -0.043, "standard_error": 0.065, "cells": 127, "mean_from_the_stack_with_no_layer": 0.22}, "r2SCAN": {"vacuum_step_hafnia_less_silica_eV": -1.599, "slab_gap_eV": 3.129, "highest_filled_state_shares": {"Si": 0.0, "O": 0.95, "Hf": 0.03, "In": 0.02, "Ti": 0.0}, "lowest_empty_state_shares": {"Si": 0.01, "O": 0.35, "Hf": 0.03, "In": 0.16, "Ti": 0.45}, "threshold_shift_V": -0.333, "largest_force_left_eV_per_angstrom": 0.213, "dopants": {"In": {"effective_coordination_number": 4.97, "oxygen_bond_angstrom": 2.14, "share_of_its_oxygens_on_Si": 0.25, "share_of_its_oxygens_on_Hf": 0.71}, "Ti": {"effective_coordination_number": 4.1, "oxygen_bond_angstrom": 1.84, "share_of_its_oxygens_on_Si": 0.25, "share_of_its_oxygens_on_Hf": 0.5}}, "Si_O_Si_bridges": 43, "oxygens_on_one_Si": 10, "O_O_bonds": 0}, "structure_from_the_learned_potentials": {"cell_angstrom": [10.5, 10.5, 29.0], "elements": "Si O O O O Si Si O O O Si O Si O O Si Si O Si Si O O O O O O O Si O O Si O O O O O O O Si O Si Si O O Si O Si O O O O Si O O O O Si O O O Si O O Si O O Si O O Si Si Si O Hf Hf O O O O O O O O Hf O Hf O O O O O Hf O Hf O Hf O O O O O Hf Hf O O Hf Hf O O O O O Hf Hf O O O O Hf Hf O O O O Hf Hf O O O O Hf Hf O O Hf Hf O Hf Hf O O O Hf O O O In Ti O Ti O In O O In O In O O In O O O O In", "tags": "000001011011011100101010101100101100001101100101011011011110000110100100221222121111112221212121122121112212111222111122122112111222222112212211111111111111111111111", "positions_angstrom": [[2.89, 8.423, 5.775], [7.888, 6.806, 6.123], [8.286, 2.009, 7.101], [9.665, 8.575, 5.627], [4.387, 8.602, 5.199], [8.503, 0.819, 13.382], [6.776, 9.222, 8.656], [4.199, 3.522, 9.754], [2.397, 5.016, 10.74], [8.072, 8.752, 7.792], [0.614, 0.468, 12.446], [0.993, 4.939, 13.062], [1.938, 3.24, 6.842], [7.283, 10.484, 9.51], [6.814, 4.653, 13.04], [9.234, 5.118, 9.889], [1.843, 8.073, 8.316], [3.144, 2.26, 6.362], [7.258, 5.989, 12.271], [1.388, 6.0, 6.316], [5.891, 1.84, 10.551], [4.971, 0.527, 5.609], [1.678, 9.801, 12.071], [1.742, 9.541, 5.417], [3.512, 1.677, 17.324], [8.966, 5.626, 8.311], [7.966, 5.527, 10.839], [6.401, 5.813, 16.471], [0.643, 9.047, 7.775], [0.4, 2.81, 6.538], [0.103, 2.131, 10.006], [2.182, 4.626, 6.079], [5.644, 4.607, 17.2], [6.994, 2.09, 18.803], [7.006, 9.18, 5.364], [5.868, 2.868, 6.054], [1.496, 6.551, 7.848], [10.315, 5.756, 6.019], [2.319, 8.48, 11.416], [6.067, 8.152, 9.654], [8.16, 8.385, 6.198], [6.765, 0.532, 10.945], [7.901, 1.081, 11.898], [10.125, 0.452, 6.147], [8.85, 5.644, 6.688], [1.634, 2.508, 10.528], [0.329, 9.528, 6.237], [1.923, 8.29, 9.871], [4.987, 1.571, 8.113], [9.66, 3.5, 9.931], [1.753, 7.171, 12.2], [9.874, 1.693, 7.119], [10.335, 0.996, 11.12], [6.08, 9.741, 11.701], [2.157, 7.042, 5.339], [3.919, 8.487, 11.418], [5.495, 8.301, 11.163], [10.48, 5.879, 10.629], [8.087, 7.046, 13.211], [5.635, 9.435, 7.529], [4.702, 1.822, 6.52], [6.578, 3.609, 8.415], [3.113, 8.473, 7.392], [1.231, 5.703, 11.655], [1.312, 1.689, 13.24], [1.97, 3.516, 8.426], [2.6, 3.657, 9.899], [10.328, 1.296, 8.603], [8.047, 4.34, 6.224], [5.462, 2.664, 9.227], [7.188, 3.207, 6.945], [5.518, 9.542, 5.916], [3.517, 2.018, 21.973], [0.016, 0.548, 23.366], [1.732, 7.12, 18.38], [7.012, 2.018, 21.978], [5.261, 4.505, 23.743], [5.267, 6.947, 23.794], [5.502, 8.695, 20.116], [5.268, 9.755, 23.739], [1.651, 3.107, 20.115], [5.762, 5.899, 19.943], [8.759, 0.545, 19.848], [3.61, 9.483, 19.601], [2.638, 3.976, 15.015], [0.198, 4.41, 19.618], [0.013, 4.546, 21.786], [0.011, 7.269, 21.981], [0.021, 9.797, 21.782], [0.094, 8.271, 18.064], [1.769, 9.752, 23.737], [4.42, 7.856, 16.66], [3.514, 4.547, 21.787], [3.855, 5.286, 19.791], [0.014, 2.021, 21.98], [6.699, 0.327, 16.133], [1.802, 8.534, 20.058], [3.514, 7.267, 21.983], [8.762, 4.506, 23.741], [6.623, 9.983, 17.995], [7.018, 7.265, 21.975], [3.406, 2.214, 19.29], [10.074, 8.734, 16.21], [3.313, 9.352, 17.555], [1.768, 1.694, 23.789], [3.517, 0.548, 23.364], [8.975, 1.808, 18.253], [8.76, 6.95, 23.801], [5.824, 2.235, 15.47], [7.306, 0.032, 14.15], [8.96, 3.357, 20.155], [3.52, 9.792, 21.782], [7.015, 5.799, 23.37], [8.763, 3.136, 22.268], [0.47, 5.631, 17.92], [3.779, 7.136, 18.67], [8.606, 8.357, 20.143], [5.554, 6.529, 15.272], [7.013, 0.55, 23.369], [8.764, 8.385, 22.266], [4.734, 0.715, 19.806], [1.762, 4.502, 23.742], [8.768, 9.758, 23.734], [1.816, 5.833, 19.948], [7.085, 7.281, 19.373], [1.764, 8.383, 22.265], [8.278, 1.412, 16.479], [10.393, 4.265, 15.357], [10.442, 0.347, 17.835], [5.262, 1.699, 23.796], [5.263, 3.138, 22.268], [5.267, 8.384, 22.267], [1.758, 6.944, 23.795], [7.015, 9.795, 21.785], [0.01, 5.798, 23.371], [6.733, 0.234, 19.786], [4.969, 3.395, 20.165], [1.765, 3.136, 22.266], [3.511, 5.797, 23.373], [10.268, 6.827, 15.696], [8.762, 1.698, 23.795], [7.015, 4.543, 21.787], [1.85, 0.399, 17.081], [8.221, 5.705, 18.754], [6.333, 7.163, 17.457], [1.178, 1.915, 15.95], [4.173, 3.38, 16.328], [1.082, 2.935, 14.57], [1.238, 9.607, 15.693], [9.632, 5.108, 16.7], [5.929, 6.958, 11.944], [7.312, 3.421, 14.557], [2.202, 0.52, 19.233], [9.868, 3.553, 17.843], [6.968, 4.096, 19.495], [2.649, 6.895, 16.296], [10.347, 9.678, 19.654], [8.902, 2.277, 13.963], [5.349, 9.207, 15.484], [1.518, 5.878, 14.861], [3.323, 4.09, 18.307], [9.856, 10.382, 13.345], [7.82, 5.165, 15.945], [8.139, 9.021, 15.963], [6.951, 8.258, 14.385]]}, "structure_after_r2SCAN": {"cell_angstrom": [10.5, 10.5, 29.0], "elements": "Si O O O O Si Si O O O Si O Si O O Si Si O Si Si O O O O O O O Si O O Si O O O O O O O Si O Si Si O O Si O Si O O O O Si O O O O Si O O O Si O O Si O O Si O O Si Si Si O Hf Hf O O O O O O O O Hf O Hf O O O O O Hf O Hf O Hf O O O O O Hf Hf O O Hf Hf O O O O O Hf Hf O O O O Hf Hf O O O O Hf Hf O O O O Hf Hf O O Hf Hf O Hf Hf O O O Hf O O O In Ti O Ti O In O O In O In O O In O O O O In", "tags": "000001011011011100101010101100101100001101100101011011011110000110100100221222121111112221212121122121112212111222111122122112111222222112212211111111111111111111111", "positions_angstrom": [[2.89, 8.423, 5.775], [7.888, 6.806, 6.123], [8.286, 2.009, 7.101], [9.665, 8.575, 5.627], [4.387, 8.602, 5.199], [8.55, 0.74, 13.356], [6.776, 9.222, 8.656], [4.207, 3.513, 9.754], [2.453, 5.111, 10.617], [8.072, 8.752, 7.792], [0.68, 0.422, 12.408], [1.267, 4.81, 12.986], [1.938, 3.24, 6.842], [7.28, 10.497, 9.487], [6.801, 4.638, 13.002], [9.243, 5.086, 9.868], [1.843, 8.073, 8.316], [3.144, 2.26, 6.362], [7.349, 5.942, 12.244], [1.388, 6.0, 6.316], [5.934, 1.877, 10.55], [4.971, 0.527, 5.609], [1.738, 9.757, 12.032], [1.742, 9.541, 5.417], [3.806, 1.37, 17.359], [8.966, 5.626, 8.311], [7.952, 5.492, 10.784], [6.642, 5.383, 16.699], [0.643, 9.047, 7.775], [0.4, 2.81, 6.538], [0.114, 2.138, 10.0], [2.182, 4.626, 6.079], [6.204, 4.086, 17.54], [7.149, 1.694, 18.806], [7.006, 9.18, 5.364], [5.868, 2.868, 6.054], [1.496, 6.551, 7.848], [10.315, 5.756, 6.019], [2.352, 8.422, 11.409], [6.1, 8.146, 9.675], [8.16, 8.385, 6.198], [6.779, 0.551, 10.921], [7.948, 1.023, 11.875], [10.125, 0.452, 6.147], [8.85, 5.644, 6.688], [1.615, 2.596, 10.551], [0.329, 9.528, 6.237], [1.96, 8.27, 9.866], [4.987, 1.571, 8.113], [9.628, 3.469, 9.902], [1.736, 7.144, 12.192], [9.874, 1.693, 7.119], [10.395, 0.982, 11.102], [6.024, 9.801, 11.666], [2.157, 7.042, 5.339], [3.951, 8.354, 11.444], [5.533, 8.314, 11.184], [10.479, 5.803, 10.669], [8.325, 6.87, 13.174], [5.635, 9.435, 7.529], [4.702, 1.822, 6.52], [6.578, 3.609, 8.415], [3.113, 8.473, 7.392], [1.293, 5.665, 11.62], [1.474, 1.585, 13.178], [1.97, 3.516, 8.426], [2.615, 3.69, 9.88], [10.328, 1.296, 8.603], [8.047, 4.34, 6.224], [5.471, 2.669, 9.22], [7.188, 3.207, 6.945], [5.518, 9.542, 5.916], [3.676, 1.685, 21.945], [0.175, 0.215, 23.338], [1.924, 6.882, 18.312], [7.171, 1.684, 21.949], [5.421, 4.172, 23.714], [5.426, 6.613, 23.765], [5.689, 8.354, 20.103], [5.427, 9.422, 23.711], [1.823, 2.882, 20.068], [5.864, 5.566, 20.011], [8.9, 0.152, 19.762], [3.805, 9.193, 19.588], [3.051, 3.806, 14.958], [0.238, 4.231, 19.577], [0.172, 4.213, 21.758], [0.17, 6.936, 21.952], [0.181, 9.464, 21.753], [0.323, 8.11, 17.917], [1.928, 9.419, 23.709], [4.694, 7.499, 16.705], [3.673, 4.213, 21.759], [3.97, 4.991, 19.797], [0.174, 1.687, 21.951], [6.853, 0.117, 16.154], [1.965, 8.235, 20.017], [3.674, 6.934, 21.955], [8.922, 4.172, 23.713], [6.557, 9.65, 17.899], [7.178, 6.932, 21.946], [3.58, 1.914, 19.31], [10.307, 8.428, 16.04], [3.46, 9.006, 17.544], [1.928, 1.36, 23.761], [3.676, 0.214, 23.336], [9.171, 1.546, 18.288], [8.92, 6.617, 23.772], [6.001, 2.057, 15.469], [7.384, -0.124, 14.102], [9.163, 2.918, 20.109], [3.68, 9.459, 21.754], [7.174, 5.466, 23.342], [8.922, 2.802, 22.24], [0.565, 5.447, 17.853], [3.968, 6.803, 18.648], [8.793, 8.066, 20.132], [5.432, 5.777, 15.69], [7.173, 0.217, 23.34], [8.923, 8.052, 22.237], [4.92, 0.403, 19.868], [1.921, 4.169, 23.713], [8.928, 9.425, 23.705], [1.936, 5.569, 19.872], [7.304, 6.864, 19.543], [1.923, 8.05, 22.237], [8.468, 1.054, 16.53], [10.778, 3.974, 15.26], [10.766, 0.287, 17.94], [5.422, 1.365, 23.768], [5.423, 2.804, 22.24], [5.427, 8.05, 22.238], [1.918, 6.611, 23.767], [7.174, 9.462, 21.756], [0.169, 5.465, 23.343], [6.885, -0.151, 19.718], [5.115, 3.066, 20.158], [1.924, 2.802, 22.238], [3.671, 5.464, 23.345], [10.533, 6.534, 15.523], [8.922, 1.365, 23.767], [7.175, 4.21, 21.758], [2.091, 0.123, 17.077], [8.578, 5.345, 19.26], [6.701, 6.789, 17.56], [1.628, 1.707, 15.934], [4.454, 3.17, 16.436], [1.545, 2.747, 14.579], [1.379, 9.461, 15.613], [9.92, 4.813, 16.534], [6.1, 7.066, 12.051], [7.31, 3.352, 14.459], [2.445, 0.214, 19.249], [9.943, 3.36, 17.759], [7.112, 3.711, 19.505], [2.821, 6.712, 16.279], [10.544, 9.392, 19.609], [8.873, 2.18, 13.977], [5.624, 8.744, 15.418], [1.87, 5.683, 14.763], [3.546, 3.838, 18.241], [9.924, 10.334, 13.298], [8.042, 4.937, 15.938], [8.394, 8.851, 15.889], [7.266, 8.211, 14.242]]}, "run_times": ["melt and quench of 2 cells with the learned potential PET-MAD, 64 runs (165 atoms): 2,012 to 5,506 s each on 4 vCPUs (AMD EPYC, Intel Xeon).", "r²SCAN relaxation, 127 runs (165 atoms): 102 to 1,129 s each on 16 vCPUs (AMD EPYC, Intel Xeon).", "HSE06 single point, 4 runs (165 atoms): 474 to 1,427 s each on 16 vCPUs (AMD EPYC, Intel Xeon)."]}